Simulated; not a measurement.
{"material": "amorphous Ge₀.₉Ta₀.₁O₁.₇₆N₀.₂ on GaN", "family": "amorphous insulators on GaN and silicon carbide", "design": {"channel": "GaN", "host": "Ge", "guest": "Ta", "share": 0.1, "nitrogen": 0.1}, "what": "one periodic stack of amorphous Ge₀.₉Ta₀.₁O₁.₇₆N₀.₂ and GaN(0001), with two interfaces", "formula": "Ga120Ta4Ge36H18N128O79", "method": "Quenched from the melt with the learned potential PET-MAD, and partly relaxed in r²SCAN with the channel's inner planes held. The barriers use this stack's line-up, HSE06 edges for the channel, and dielectric-dependent PBE0 edges for the vibrating glass. The channel is two mirrored halves, whose backs are capped with hydrogen and face each other across a gap.", "check_against_measurements": {"summary": "Barriers for holes were compared with 18 photoemission values from three groups, mostly of simple oxides on GaN. A change of insulator within one group's values was 0.63 eV off, against 1.03 eV for predicting no change, but among the metal oxides alone it was hardly better than predicting no change. Barriers for electrons failed the same check (1.6 eV off, no better than no change), and oxynitrides, the interface's own dipole and the other properties are unchecked.", "properties": {"barrier for holes": {"bar": "missed, with an error in a change of 0.63 eV, where 0.5 was allowed and predicting no change gives 1.03", "least_change_taken_as_resolved": "0.65 eV"}}, "failed": {"barrier for electrons": "an error in a change of 1.63 eV, against a bar of 0.50 and 1.60 for predicting no change"}}, "caveats": ["By our own rule, a cell is partly crystallised if its cations' strongest Bragg peak is over half a perfect crystal's. Glassy ones have 0.15 to 0.4 of it, and some lie between.", "The hybrid's gaps of these glasses can miss those of real films by about 2 eV either way. Silica's is 9.9 eV against a measured 8.9 (Afanas'ev and Stesmans, 2000), and MgO's barriers on GaN are 2.3 eV for holes and 0.1 for electrons, against a measured 1.2 and 2.8 (Supardan and colleagues, 2019)."], "caution": "Some of these results are doubtful; see the notes after them.", "quench_ps": 13.8, "partly_crystallised": false, "strongest_bragg_peak_of_the_cations": 0.253, "barriers_ev": {"electrons": 1.412, "holes": 1.192}, "r2scan_gap_at_one_k_point_ev": 0.043, "largest_force_left_ev_angstrom": 0.043, "structure_from_learned_potential": {"lattice_angstrom": [[9.567, 5.524, 0.0], [-9.567, 5.524, 0.0], [0.0, 0.0, 49.252]], "sites_fractional": [["Ga", 0.0121, 0.521, 0.5684], ["Ga", 0.1633, 0.8249, 0.5682], ["Ga", 0.9956, 1.0, 0.5683], ["Ga", 0.1725, 0.3394, 0.5693], ["Ga", 0.3363, 0.6675, 0.5668], ["Ga", 0.328, 0.163, 0.5696], ["Ga", 0.5025, 0.5061, 0.5695], ["Ga", 0.6795, 0.8425, 0.5656], ["Ga", 0.5096, 0.0103, 0.5721], ["Ga", 0.6679, 0.3413, 0.5704], ["Ga", 0.837, 0.6715, 0.5707], ["Ga", 0.837, 0.1796, 0.5689], ["N", 0.1772, 0.673, 0.553], ["N", 0.3347, 0.9965, 0.5584], ["N", 0.1621, 0.1685, 0.5565], ["N", 0.337, 0.5003, 0.5551], ["N", 0.5073, 0.8398, 0.5584], ["N", 0.4967, 0.3345, 0.5577], ["N", 0.6712, 0.6717, 0.5563], ["N", 0.8358, 0.0134, 0.5547], ["N", 0.6679, 0.1756, 0.5561], ["N", 0.8369, 0.5053, 0.5568], ["N", 0.0026, 0.8356, 0.5564], ["N", 0.0094, 0.3478, 0.558], ["Ga", 0.1673, 0.6671, 0.5149], ["Ga", 0.3339, 0.9991, 0.5177], ["Ga", 0.166, 0.1671, 0.5168], ["Ga", 0.3336, 0.4993, 0.5162], ["Ga", 0.5006, 0.835, 0.5171], ["Ga", 0.4998, 0.3333, 0.5175], ["Ga", 0.6672, 0.6664, 0.5165], ["Ga", 0.8342, 0.0024, 0.5157], ["Ga", 0.6665, 0.1678, 0.5171], ["Ga", 0.8334, 0.5001, 0.5171], ["Ga", 0.0001, 0.833, 0.5168], ["Ga", 0.0018, 0.3356, 0.5173], ["N", 0.0, 0.5, 0.504], ["N", 0.1667, 0.8333, 0.504], ["N", 0.0, 0.0, 0.504], ["N", 0.1667, 0.3333, 0.504], ["N", 0.3333, 0.6667, 0.504], ["N", 0.3333, 0.1667, 0.504], ["N", 0.5, 0.5, 0.504], ["N", 0.6667, 0.8333, 0.504], ["N", 0.5, 0.0, 0.504], ["N", 0.6667, 0.3333, 0.504], ["N", 0.8333, 0.6667, 0.504], ["N", 0.8333, 0.1667, 0.504], ["Ga", 0.0, 0.5, 0.4642], ["Ga", 0.1667, 0.8333, 0.4642], ["Ga", 0.0, 0.0, 0.4642], ["Ga", 0.1667, 0.3333, 0.4642], ["Ga", 0.3333, 0.6667, 0.4642], ["Ga", 0.3333, 0.1667, 0.4642], ["Ga", 0.5, 0.5, 0.4642], ["Ga", 0.6667, 0.8333, 0.4642], ["Ga", 0.5, 0.0, 0.4642], ["Ga", 0.6667, 0.3333, 0.4642], ["Ga", 0.8333, 0.6667, 0.4642], ["Ga", 0.8333, 0.1667, 0.4642], ["N", 0.1667, 0.6667, 0.4512], ["N", 0.3333, 1.0, 0.4512], ["N", 0.1667, 0.1667, 0.4512], ["N", 0.3333, 0.5, 0.4512], ["N", 0.5, 0.8333, 0.4512], ["N", 0.5, 0.3333, 0.4512], ["N", 0.6667, 0.6667, 0.4512], ["N", 0.8333, 1.0, 0.4512], ["N", 0.6667, 0.1667, 0.4512], ["N", 0.8333, 0.5, 0.4512], ["N", 0.0, 0.8333, 0.4512], ["N", 1.0, 0.3333, 0.4512], ["Ga", 0.1667, 0.6667, 0.4115], ["Ga", 0.3333, 1.0, 0.4115], ["Ga", 0.1667, 0.1667, 0.4115], ["Ga", 0.3333, 0.5, 0.4115], ["Ga", 0.5, 0.8333, 0.4115], ["Ga", 0.5, 0.3333, 0.4115], ["Ga", 0.6667, 0.6667, 0.4115], ["Ga", 0.8333, 1.0, 0.4115], ["Ga", 0.6667, 0.1667, 0.4115], ["Ga", 0.8333, 0.5, 0.4115], ["Ga", 0.0, 0.8333, 0.4115], ["Ga", 1.0, 0.3333, 0.4115], ["N", 0.0, 0.5, 0.3985], ["N", 0.1667, 0.8333, 0.3985], ["N", 0.0, 0.0, 0.3985], ["N", 0.1667, 0.3333, 0.3985], ["N", 0.3333, 0.6667, 0.3985], ["N", 0.3333, 0.1667, 0.3985], ["N", 0.5, 0.5, 0.3985], ["N", 0.6667, 0.8333, 0.3985], ["N", 0.5, 0.0, 0.3985], ["N", 0.6667, 0.3333, 0.3985], ["N", 0.8333, 0.6667, 0.3985], ["N", 0.8333, 0.1667, 0.3985], ["Ga", 0.0, 0.5, 0.3587], ["Ga", 0.1667, 0.8333, 0.3587], ["Ga", 0.0, 0.0, 0.3587], ["Ga", 0.1667, 0.3333, 0.3587], ["Ga", 0.3333, 0.6667, 0.3587], ["Ga", 0.3333, 0.1667, 0.3587], ["Ga", 0.5, 0.5, 0.3587], ["Ga", 0.6667, 0.8333, 0.3587], ["Ga", 0.5, 0.0, 0.3587], ["Ga", 0.6667, 0.3333, 0.3587], ["Ga", 0.8333, 0.6667, 0.3587], ["Ga", 0.8333, 0.1667, 0.3587], ["N", 0.1667, 0.6667, 0.3458], ["N", 0.3333, 1.0, 0.3458], ["N", 0.1667, 0.1667, 0.3458], ["N", 0.3333, 0.5, 0.3458], ["N", 0.5, 0.8333, 0.3458], ["N", 0.5, 0.3333, 0.3458], ["N", 0.6667, 0.6667, 0.3458], ["N", 0.8333, 1.0, 0.3458], ["N", 0.6667, 0.1667, 0.3458], ["N", 0.8333, 0.5, 0.3458], ["N", 0.0, 0.8333, 0.3458], ["N", 1.0, 0.3333, 0.3458], ["H", 0.3333, 1.0, 0.325], ["H", 0.1667, 0.1667, 0.325], ["H", 0.3333, 0.5, 0.325], ["H", 0.5, 0.8333, 0.325], ["H", 0.6667, 0.6667, 0.325], ["H", 0.6667, 0.1667, 0.325], ["H", 0.8333, 0.5, 0.325], ["H", 0.0, 0.8333, 0.325], ["H", 1.0, 0.3333, 0.325], ["Ga", 0.0028, 0.4974, 0.9988], ["Ga", 0.1628, 0.8195, 0.9996], ["Ga", 0.0061, 0.9991, 0.0011], ["Ga", 0.1692, 0.3311, 0.006], ["Ga", 0.336, 0.6641, 0.9997], ["Ga", 0.3427, 0.1623, 0.999], ["Ga", 0.5008, 0.4948, 0.0007], ["Ga", 0.6709, 0.8314, 0.0026], ["Ga", 0.5063, 0.9956, 0.0006], ["Ga", 0.6704, 0.3307, 0.9987], ["Ga", 0.8327, 0.6639, 0.9974], ["Ga", 0.8345, 0.1627, 0.9987], ["N", 0.168, 0.6595, 0.014], ["N", 0.3327, 0.9932, 0.0122], ["N", 0.1775, 0.1666, 0.0124], ["N", 0.3357, 0.4976, 0.0136], ["N", 0.5026, 0.8282, 0.0135], ["N", 0.5029, 0.328, 0.0127], ["N", 0.6672, 0.6615, 0.0129], ["N", 0.8383, 0.0001, 0.0139], ["N", 0.6712, 0.1651, 0.0126], ["N", 0.8357, 0.4991, 0.0114], ["N", 1.0, 0.8284, 0.0122], ["N", 0.0001, 0.3286, 0.0125], ["Ga", 0.1667, 0.6658, 0.0528], ["Ga", 0.3329, 0.9987, 0.0522], ["Ga", 0.1685, 0.1654, 0.0533], ["Ga", 0.3351, 0.5016, 0.0535], ["Ga", 0.4999, 0.8327, 0.053], ["Ga", 0.5005, 0.332, 0.0525], ["Ga", 0.6676, 0.6659, 0.0527], ["Ga", 0.834, 0.0009, 0.0531], ["Ga", 0.6674, 0.1668, 0.0524], ["Ga", 0.8337, 0.5003, 0.0517], ["Ga", 0.9997, 0.8316, 0.0522], ["Ga", 0.9982, 0.333, 0.053], ["N", 0.0, 0.5, 0.0657], ["N", 0.1667, 0.8333, 0.0657], ["N", 0.0, 0.0, 0.0657], ["N", 0.1667, 0.3333, 0.0657], ["N", 0.3333, 0.6667, 0.0657], ["N", 0.3333, 0.1667, 0.0657], ["N", 0.5, 0.5, 0.0657], ["N", 0.6667, 0.8333, 0.0657], ["N", 0.5, 0.0, 0.0657], ["N", 0.6667, 0.3333, 0.0657], ["N", 0.8333, 0.6667, 0.0657], ["N", 0.8333, 0.1667, 0.0657], ["Ga", 0.0, 0.5, 0.1055], ["Ga", 0.1667, 0.8333, 0.1055], ["Ga", 0.0, 0.0, 0.1055], ["Ga", 0.1667, 0.3333, 0.1055], ["Ga", 0.3333, 0.6667, 0.1055], ["Ga", 0.3333, 0.1667, 0.1055], ["Ga", 0.5, 0.5, 0.1055], ["Ga", 0.6667, 0.8333, 0.1055], ["Ga", 0.5, 0.0, 0.1055], ["Ga", 0.6667, 0.3333, 0.1055], ["Ga", 0.8333, 0.6667, 0.1055], ["Ga", 0.8333, 0.1667, 0.1055], ["N", 0.1667, 0.6667, 0.1185], ["N", 0.3333, 1.0, 0.1185], ["N", 0.1667, 0.1667, 0.1185], ["N", 0.3333, 0.5, 0.1185], ["N", 0.5, 0.8333, 0.1185], ["N", 0.5, 0.3333, 0.1185], ["N", 0.6667, 0.6667, 0.1185], ["N", 0.8333, 1.0, 0.1185], ["N", 0.6667, 0.1667, 0.1185], ["N", 0.8333, 0.5, 0.1185], ["N", 0.0, 0.8333, 0.1185], ["N", 1.0, 0.3333, 0.1185], ["Ga", 0.1667, 0.6667, 0.1582], ["Ga", 0.3333, 1.0, 0.1582], ["Ga", 0.1667, 0.1667, 0.1582], ["Ga", 0.3333, 0.5, 0.1582], ["Ga", 0.5, 0.8333, 0.1582], ["Ga", 0.5, 0.3333, 0.1582], ["Ga", 0.6667, 0.6667, 0.1582], ["Ga", 0.8333, 1.0, 0.1582], ["Ga", 0.6667, 0.1667, 0.1582], ["Ga", 0.8333, 0.5, 0.1582], ["Ga", 0.0, 0.8333, 0.1582], ["Ga", 1.0, 0.3333, 0.1582], ["N", 0.0, 0.5, 0.1712], ["N", 0.1667, 0.8333, 0.1712], ["N", 0.0, 0.0, 0.1712], ["N", 0.1667, 0.3333, 0.1712], ["N", 0.3333, 0.6667, 0.1712], ["N", 0.3333, 0.1667, 0.1712], ["N", 0.5, 0.5, 0.1712], ["N", 0.6667, 0.8333, 0.1712], ["N", 0.5, 0.0, 0.1712], ["N", 0.6667, 0.3333, 0.1712], ["N", 0.8333, 0.6667, 0.1712], ["N", 0.8333, 0.1667, 0.1712], ["Ga", 0.0, 0.5, 0.2109], ["Ga", 0.1667, 0.8333, 0.2109], ["Ga", 0.0, 0.0, 0.2109], ["Ga", 0.1667, 0.3333, 0.2109], ["Ga", 0.3333, 0.6667, 0.2109], ["Ga", 0.3333, 0.1667, 0.2109], ["Ga", 0.5, 0.5, 0.2109], ["Ga", 0.6667, 0.8333, 0.2109], ["Ga", 0.5, 0.0, 0.2109], ["Ga", 0.6667, 0.3333, 0.2109], ["Ga", 0.8333, 0.6667, 0.2109], ["Ga", 0.8333, 0.1667, 0.2109], ["N", 0.1667, 0.6667, 0.2239], ["N", 0.3333, 1.0, 0.2239], ["N", 0.1667, 0.1667, 0.2239], ["N", 0.3333, 0.5, 0.2239], ["N", 0.5, 0.8333, 0.2239], ["N", 0.5, 0.3333, 0.2239], ["N", 0.6667, 0.6667, 0.2239], ["N", 0.8333, 1.0, 0.2239], ["N", 0.6667, 0.1667, 0.2239], ["N", 0.8333, 0.5, 0.2239], ["N", 0.0, 0.8333, 0.2239], ["N", 1.0, 0.3333, 0.2239], ["H", 0.3333, 1.0, 0.2446], ["H", 0.1667, 0.1667, 0.2446], ["H", 0.3333, 0.5, 0.2446], ["H", 0.5, 0.8333, 0.2446], ["H", 0.6667, 0.6667, 0.2446], ["H", 0.6667, 0.1667, 0.2446], ["H", 0.8333, 0.5, 0.2446], ["H", 0.0, 0.8333, 0.2446], ["H", 1.0, 0.3333, 0.2446], ["O", 0.9386, 0.4316, 0.7945], ["N", 0.6634, 0.3419, 0.6093], ["O", 0.4953, 0.3856, 0.7575], ["O", 0.55, 0.0418, 0.6087], ["Ge", 0.7265, 0.5029, 0.6279], ["O", 0.4556, 0.2237, 0.8082], ["N", 0.2335, 0.6252, 0.7013], ["O", 0.2765, 0.7436, 0.7631], ["Ge", 0.6513, 0.2219, 0.8286], ["O", 0.8435, 0.2118, 0.6051], ["O", 0.5807, 0.8979, 0.8956], ["O", 0.5401, 0.5951, 0.7863], ["O", 0.3186, 0.8638, 0.8682], ["O", 0.063, 0.677, 0.597], ["Ge", 0.3369, 0.9504, 0.9523], ["Ta", 0.5495, 0.4396, 0.8069], ["Ta", 0.3404, 0.4316, 0.7616], ["Ge", 0.6936, 0.1989, 0.6202], ["Ge", 0.323, 0.7098, 0.6682], ["Ge", 0.6826, 0.7419, 0.7703], ["Ge", 0.3078, 0.255, 0.6876], ["O", 0.6362, 0.104, 0.8015], ["Ge", 0.3402, 0.7043, 0.7334], ["O", 0.359, 0.5839, 0.6529], ["Ge", 0.5944, 0.8796, 0.6972], ["O", 0.6365, 0.2526, 0.7363], ["O", 0.4787, 0.461, 0.9647], ["O", 0.8402, 0.9099, 0.922], ["O", 0.1436, 0.3896, 0.8738], ["O", 0.3336, 0.9259, 0.917], ["O", 0.1742, 0.097, 0.7004], ["O", 0.7742, 0.9681, 0.8209], ["O", 0.9725, 0.8877, 0.8352], ["Ge", 0.0583, 0.696, 0.6326], ["N", 0.242, 0.0865, 0.8568], ["Ge", 0.8954, 0.3894, 0.6659], ["O", 0.4099, 0.6281, 0.8773], ["O", 0.2871, 0.3995, 0.6928], ["O", 0.1885, 0.4552, 0.7738], ["Ge", 0.7446, 0.7475, 0.9409], ["O", 0.329, 0.3535, 0.7991], ["O", 0.3309, 0.0955, 0.743], ["Ge", 0.1526, 0.4353, 0.6913], ["O", 0.0457, 0.0937, 0.6405], ["O", 0.6733, 0.3264, 0.9616], ["Ge", 0.4692, 0.4736, 0.9304], ["O", 0.814, 0.6662, 0.9596], ["O", 0.0736, 0.4477, 0.6598], ["N", 0.1309, 0.0375, 0.784], ["O", 0.187, 0.6078, 0.9132], ["O", 0.2255, 0.2683, 0.7437], ["O", 0.5059, 0.3486, 0.9168], ["Ge", 0.9029, 0.562, 0.7842], ["Ge", 0.8741, 0.6982, 0.7302], ["O", 0.8376, 0.1485, 0.9607], ["Ge", 0.5413, 0.2462, 0.9388], ["O", 0.3376, 0.2621, 0.6523], ["O", 0.7494, 0.2375, 0.6546], ["O", 0.3001, 0.4221, 0.9195], ["Ge", 0.8122, 0.3771, 0.7315], ["Ge", 0.8499, 0.9314, 0.8484], ["O", 0.3276, 0.6464, 0.9627], ["O", 0.0337, 0.7281, 0.7954], ["O", 0.9021, 0.5316, 0.6432], ["N", 0.2206, 0.1616, 0.8411], ["Ge", 0.3041, 0.7666, 0.799], ["O", 0.8577, 0.6935, 0.6946], ["O", 0.4835, 0.8669, 0.6698], ["O", 0.7184, 0.7907, 0.866], ["Ge", 0.2724, 0.1716, 0.8035], ["O", 0.7084, 0.8523, 0.965], ["Ge", 0.4809, 0.2538, 0.7355], ["O", 0.4708, 0.8092, 0.8107], ["Ge", 0.5806, 0.7381, 0.8893], ["Ge", 0.6345, 0.9467, 0.8012], ["O", 0.1999, 0.6147, 0.8178], ["Ge", 0.892, 0.1507, 0.7215], ["Ge", 0.7262, 0.6971, 0.6751], ["O", 0.2907, 0.9139, 0.8104], ["O", 0.6534, 0.5387, 0.6562], ["Ta", 0.4781, 0.9877, 0.8922], ["O", 0.4991, 0.9821, 0.9634], ["O", 0.7924, 0.8415, 0.653], ["O", 0.5537, 0.4808, 0.8408], ["O", 0.8543, 0.4285, 0.6973], ["O", 0.7992, 0.6477, 0.6071], ["O", 0.8873, 0.9206, 0.599], ["O", 0.2544, 0.1036, 0.6037], ["Ge", 0.3289, 0.9794, 0.8438], ["O", 0.9996, 0.2723, 0.6966], ["O", 0.8786, 0.2706, 0.743], ["Ge", 0.8658, 0.0155, 0.9514], ["O", 0.7188, 0.6992, 0.7384], ["O", 0.2808, 0.616, 0.6017], ["O", 0.7485, 0.0382, 0.7007], ["O", 0.9616, 0.0586, 0.7365], ["O", 0.4058, 0.5909, 0.7393], ["O", 0.3716, 0.1319, 0.9579], ["Ge", 0.0995, 0.4484, 0.8034], ["Ge", 0.1763, 0.6382, 0.9491], ["N", 0.8845, 0.5523, 0.7467], ["N", 0.1751, 0.8007, 0.9611], ["O", 0.5753, 0.1553, 0.9123], ["O", 0.0635, 0.2968, 0.8214], ["O", 0.4973, 0.5381, 0.6062], ["O", 0.4845, 0.8639, 0.7243], ["O", 0.7366, 0.4977, 0.7983], ["O", 0.0439, 0.8423, 0.6385], ["O", 0.66, 0.8879, 0.7693], ["O", 0.8407, 0.7888, 0.7856], ["Ge", 0.9377, 0.9153, 0.6323], ["O", 0.6053, 0.7268, 0.6923], ["Ge", 0.2125, 0.1926, 0.6271], ["Ge", 0.347, 0.5279, 0.6197], ["Ge", 0.0973, 0.2463, 0.8532], ["O", 0.2176, 0.746, 0.6474], ["O", 0.9501, 0.0942, 0.8651], ["O", 0.0247, 0.499, 0.9621], ["Ta", 0.1359, 0.0528, 0.739], ["Ge", 0.2597, 0.5186, 0.8971], ["O", 0.0184, 0.0321, 0.9645], ["Ge", 0.0048, 0.8721, 0.8007], ["N", 0.602, 0.6467, 0.9178], ["O", 0.2173, 0.3427, 0.6092], ["O", 0.0332, 0.8539, 0.7365], ["O", 0.5132, 0.0908, 0.8542], ["O", 0.4687, 0.2981, 0.7016]]}, "structure_after_r2scan": {"lattice_angstrom": [[9.567, 5.524, 0.0], [-9.567, 5.524, 0.0], [0.0, 0.0, 49.252]], "sites_fractional": [["Ga", 0.0078, 0.5186, 0.5689], ["Ga", 0.1601, 0.8236, 0.5688], ["Ga", 0.99, 0.9973, 0.5684], ["Ga", 0.169, 0.3374, 0.5695], ["Ga", 0.3345, 0.668, 0.5675], ["Ga", 0.3243, 0.1614, 0.5703], ["Ga", 0.4987, 0.5049, 0.5701], ["Ga", 0.6797, 0.843, 0.5675], ["Ga", 0.5062, 0.0078, 0.5723], ["Ga", 0.6633, 0.3395, 0.5705], ["Ga", 0.8323, 0.6688, 0.5711], ["Ga", 0.8339, 0.1794, 0.5695], ["N", 0.1739, 0.6715, 0.5536], ["N", 0.3316, 0.9958, 0.5587], ["N", 0.1587, 0.1664, 0.5569], ["N", 0.3336, 0.4998, 0.5556], ["N", 0.5064, 0.839, 0.5587], ["N", 0.4926, 0.3334, 0.5578], ["N", 0.6675, 0.6704, 0.5568], ["N", 0.8333, 0.0138, 0.5548], ["N", 0.6647, 0.1745, 0.5563], ["N", 0.8334, 0.5036, 0.5571], ["N", 0.9989, 0.8336, 0.5569], ["N", 0.0063, 0.3464, 0.5582], ["Ga", 0.1673, 0.667, 0.5153], ["Ga", 0.3335, 0.9991, 0.5178], ["Ga", 0.1656, 0.1668, 0.517], ["Ga", 0.3334, 0.4994, 0.5165], ["Ga", 0.501, 0.835, 0.5175], ["Ga", 0.4991, 0.3332, 0.5176], ["Ga", 0.6668, 0.6665, 0.5169], ["Ga", 0.8334, 0.0023, 0.5159], ["Ga", 0.6661, 0.1677, 0.5172], ["Ga", 0.8329, 0.5, 0.5172], ["Ga", 0.9997, 0.8327, 0.5169], ["Ga", 0.0012, 0.3353, 0.5174], ["N", 0.0, 0.5, 0.504], ["N", 0.1667, 0.8333, 0.504], ["N", 0.0, 0.0, 0.504], ["N", 0.1667, 0.3333, 0.504], ["N", 0.3333, 0.6667, 0.504], ["N", 0.3333, 0.1667, 0.504], ["N", 0.5, 0.5, 0.504], ["N", 0.6667, 0.8333, 0.504], ["N", 0.5, 0.0, 0.504], ["N", 0.6667, 0.3333, 0.504], ["N", 0.8333, 0.6667, 0.504], ["N", 0.8333, 0.1667, 0.504], ["Ga", 0.0, 0.5, 0.4642], ["Ga", 0.1667, 0.8333, 0.4642], ["Ga", 0.0, 0.0, 0.4642], ["Ga", 0.1667, 0.3333, 0.4642], ["Ga", 0.3333, 0.6667, 0.4642], ["Ga", 0.3333, 0.1667, 0.4642], ["Ga", 0.5, 0.5, 0.4642], ["Ga", 0.6667, 0.8333, 0.4642], ["Ga", 0.5, 0.0, 0.4642], ["Ga", 0.6667, 0.3333, 0.4642], ["Ga", 0.8333, 0.6667, 0.4642], ["Ga", 0.8333, 0.1667, 0.4642], ["N", 0.1667, 0.6667, 0.4512], ["N", 0.3333, 1.0, 0.4512], ["N", 0.1667, 0.1667, 0.4512], ["N", 0.3333, 0.5, 0.4512], ["N", 0.5, 0.8333, 0.4512], ["N", 0.5, 0.3333, 0.4512], ["N", 0.6667, 0.6667, 0.4512], ["N", 0.8333, 1.0, 0.4512], ["N", 0.6667, 0.1667, 0.4512], ["N", 0.8333, 0.5, 0.4512], ["N", 0.0, 0.8333, 0.4512], ["N", 1.0, 0.3333, 0.4512], ["Ga", 0.1667, 0.6667, 0.4115], ["Ga", 0.3333, 1.0, 0.4115], ["Ga", 0.1667, 0.1667, 0.4115], ["Ga", 0.3333, 0.5, 0.4115], ["Ga", 0.5, 0.8333, 0.4115], ["Ga", 0.5, 0.3333, 0.4115], ["Ga", 0.6667, 0.6667, 0.4115], ["Ga", 0.8333, 1.0, 0.4115], ["Ga", 0.6667, 0.1667, 0.4115], ["Ga", 0.8333, 0.5, 0.4115], ["Ga", 0.0, 0.8333, 0.4115], ["Ga", 1.0, 0.3333, 0.4115], ["N", 0.0, 0.5, 0.3985], ["N", 0.1667, 0.8333, 0.3985], ["N", 0.0, 0.0, 0.3985], ["N", 0.1667, 0.3333, 0.3985], ["N", 0.3333, 0.6667, 0.3985], ["N", 0.3333, 0.1667, 0.3985], ["N", 0.5, 0.5, 0.3985], ["N", 0.6667, 0.8333, 0.3985], ["N", 0.5, 0.0, 0.3985], ["N", 0.6667, 0.3333, 0.3985], ["N", 0.8333, 0.6667, 0.3985], ["N", 0.8333, 0.1667, 0.3985], ["Ga", 0.0, 0.5, 0.3587], ["Ga", 0.1667, 0.8333, 0.3587], ["Ga", 0.0, 0.0, 0.3587], ["Ga", 0.1667, 0.3333, 0.3587], ["Ga", 0.3333, 0.6667, 0.3587], ["Ga", 0.3333, 0.1667, 0.3587], ["Ga", 0.5, 0.5, 0.3587], ["Ga", 0.6667, 0.8333, 0.3587], ["Ga", 0.5, 0.0, 0.3587], ["Ga", 0.6667, 0.3333, 0.3587], ["Ga", 0.8333, 0.6667, 0.3587], ["Ga", 0.8333, 0.1667, 0.3587], ["N", 0.1667, 0.6667, 0.3458], ["N", 0.3333, 1.0, 0.3458], ["N", 0.1667, 0.1667, 0.3458], ["N", 0.3333, 0.5, 0.3458], ["N", 0.5, 0.8333, 0.3458], ["N", 0.5, 0.3333, 0.3458], ["N", 0.6667, 0.6667, 0.3458], ["N", 0.8333, 1.0, 0.3458], ["N", 0.6667, 0.1667, 0.3458], ["N", 0.8333, 0.5, 0.3458], ["N", 0.0, 0.8333, 0.3458], ["N", 1.0, 0.3333, 0.3458], ["H", 0.3333, 1.0, 0.325], ["H", 0.1667, 0.1667, 0.325], ["H", 0.3333, 0.5, 0.325], ["H", 0.5, 0.8333, 0.325], ["H", 0.6667, 0.6667, 0.325], ["H", 0.6667, 0.1667, 0.325], ["H", 0.8333, 0.5, 0.325], ["H", 0.0, 0.8333, 0.325], ["H", 1.0, 0.3333, 0.325], ["Ga", 0.0004, 0.4977, 0.9994], ["Ga", 0.1617, 0.8199, 0.9999], ["Ga", 0.0037, 0.9992, 0.0012], ["Ga", 0.169, 0.3323, 0.0053], ["Ga", 0.3327, 0.6635, 1.0], ["Ga", 0.3413, 0.1635, 0.9985], ["Ga", 0.4981, 0.4943, 0.0009], ["Ga", 0.6687, 0.8317, 0.0027], ["Ga", 0.5025, 0.9952, 0.0002], ["Ga", 0.6675, 0.33, 0.9985], ["Ga", 0.8296, 0.6641, 0.9972], ["Ga", 0.8331, 0.1625, 0.9988], ["N", 0.1659, 0.6596, 0.0145], ["N", 0.331, 0.9943, 0.0125], ["N", 0.1757, 0.167, 0.0124], ["N", 0.3342, 0.4984, 0.0141], ["N", 0.5003, 0.8286, 0.0135], ["N", 0.5015, 0.328, 0.013], ["N", 0.6648, 0.6615, 0.013], ["N", 0.8365, 0.0001, 0.0142], ["N", 0.669, 0.1645, 0.0125], ["N", 0.8327, 0.4991, 0.0115], ["N", 0.9977, 0.8282, 0.0121], ["N", 0.9991, 0.3286, 0.0126], ["Ga", 0.1666, 0.6659, 0.0531], ["Ga", 0.3327, 0.9991, 0.0522], ["Ga", 0.1686, 0.1657, 0.053], ["Ga", 0.3346, 0.5015, 0.0535], ["Ga", 0.4996, 0.8328, 0.0529], ["Ga", 0.5003, 0.3319, 0.0524], ["Ga", 0.6671, 0.6658, 0.0527], ["Ga", 0.8338, 0.0009, 0.0531], ["Ga", 0.667, 0.1666, 0.0522], ["Ga", 0.8329, 0.5003, 0.0516], ["Ga", 0.9992, 0.8315, 0.0521], ["Ga", 0.9983, 0.3329, 0.0529], ["N", 0.0, 0.5, 0.0657], ["N", 0.1667, 0.8333, 0.0657], ["N", 0.0, 0.0, 0.0657], ["N", 0.1667, 0.3333, 0.0657], ["N", 0.3333, 0.6667, 0.0657], ["N", 0.3333, 0.1667, 0.0657], ["N", 0.5, 0.5, 0.0657], ["N", 0.6667, 0.8333, 0.0657], ["N", 0.5, 0.0, 0.0657], ["N", 0.6667, 0.3333, 0.0657], ["N", 0.8333, 0.6667, 0.0657], ["N", 0.8333, 0.1667, 0.0657], ["Ga", 0.0, 0.5, 0.1055], ["Ga", 0.1667, 0.8333, 0.1055], ["Ga", 0.0, 0.0, 0.1055], ["Ga", 0.1667, 0.3333, 0.1055], ["Ga", 0.3333, 0.6667, 0.1055], ["Ga", 0.3333, 0.1667, 0.1055], ["Ga", 0.5, 0.5, 0.1055], ["Ga", 0.6667, 0.8333, 0.1055], ["Ga", 0.5, 0.0, 0.1055], ["Ga", 0.6667, 0.3333, 0.1055], ["Ga", 0.8333, 0.6667, 0.1055], ["Ga", 0.8333, 0.1667, 0.1055], ["N", 0.1667, 0.6667, 0.1185], ["N", 0.3333, 1.0, 0.1185], ["N", 0.1667, 0.1667, 0.1185], ["N", 0.3333, 0.5, 0.1185], ["N", 0.5, 0.8333, 0.1185], ["N", 0.5, 0.3333, 0.1185], ["N", 0.6667, 0.6667, 0.1185], ["N", 0.8333, 1.0, 0.1185], ["N", 0.6667, 0.1667, 0.1185], ["N", 0.8333, 0.5, 0.1185], ["N", 0.0, 0.8333, 0.1185], ["N", 1.0, 0.3333, 0.1185], ["Ga", 0.1667, 0.6667, 0.1582], ["Ga", 0.3333, 1.0, 0.1582], ["Ga", 0.1667, 0.1667, 0.1582], ["Ga", 0.3333, 0.5, 0.1582], ["Ga", 0.5, 0.8333, 0.1582], ["Ga", 0.5, 0.3333, 0.1582], ["Ga", 0.6667, 0.6667, 0.1582], ["Ga", 0.8333, 1.0, 0.1582], ["Ga", 0.6667, 0.1667, 0.1582], ["Ga", 0.8333, 0.5, 0.1582], ["Ga", 0.0, 0.8333, 0.1582], ["Ga", 1.0, 0.3333, 0.1582], ["N", 0.0, 0.5, 0.1712], ["N", 0.1667, 0.8333, 0.1712], ["N", 0.0, 0.0, 0.1712], ["N", 0.1667, 0.3333, 0.1712], ["N", 0.3333, 0.6667, 0.1712], ["N", 0.3333, 0.1667, 0.1712], ["N", 0.5, 0.5, 0.1712], ["N", 0.6667, 0.8333, 0.1712], ["N", 0.5, 0.0, 0.1712], ["N", 0.6667, 0.3333, 0.1712], ["N", 0.8333, 0.6667, 0.1712], ["N", 0.8333, 0.1667, 0.1712], ["Ga", 0.0, 0.5, 0.2109], ["Ga", 0.1667, 0.8333, 0.2109], ["Ga", 0.0, 0.0, 0.2109], ["Ga", 0.1667, 0.3333, 0.2109], ["Ga", 0.3333, 0.6667, 0.2109], ["Ga", 0.3333, 0.1667, 0.2109], ["Ga", 0.5, 0.5, 0.2109], ["Ga", 0.6667, 0.8333, 0.2109], ["Ga", 0.5, 0.0, 0.2109], ["Ga", 0.6667, 0.3333, 0.2109], ["Ga", 0.8333, 0.6667, 0.2109], ["Ga", 0.8333, 0.1667, 0.2109], ["N", 0.1667, 0.6667, 0.2239], ["N", 0.3333, 1.0, 0.2239], ["N", 0.1667, 0.1667, 0.2239], ["N", 0.3333, 0.5, 0.2239], ["N", 0.5, 0.8333, 0.2239], ["N", 0.5, 0.3333, 0.2239], ["N", 0.6667, 0.6667, 0.2239], ["N", 0.8333, 1.0, 0.2239], ["N", 0.6667, 0.1667, 0.2239], ["N", 0.8333, 0.5, 0.2239], ["N", 0.0, 0.8333, 0.2239], ["N", 1.0, 0.3333, 0.2239], ["H", 0.3333, 1.0, 0.2446], ["H", 0.1667, 0.1667, 0.2446], ["H", 0.3333, 0.5, 0.2446], ["H", 0.5, 0.8333, 0.2446], ["H", 0.6667, 0.6667, 0.2446], ["H", 0.6667, 0.1667, 0.2446], ["H", 0.8333, 0.5, 0.2446], ["H", 0.0, 0.8333, 0.2446], ["H", 1.0, 0.3333, 0.2446], ["O", 0.9086, 0.4171, 0.796], ["N", 0.6512, 0.3376, 0.6096], ["O", 0.4645, 0.3667, 0.7588], ["O", 0.5428, 0.0371, 0.609], ["Ge", 0.7099, 0.498, 0.628], ["O", 0.4214, 0.2079, 0.8106], ["N", 0.2133, 0.6106, 0.703], ["O", 0.2495, 0.7293, 0.7646], ["Ge", 0.6029, 0.1996, 0.8255], ["O", 0.8366, 0.2144, 0.6056], ["O", 0.554, 0.8854, 0.8957], ["O", 0.5087, 0.5767, 0.7879], ["O", 0.2924, 0.8508, 0.8697], ["O", 0.0574, 0.6707, 0.598], ["Ge", 0.3303, 0.9499, 0.9512], ["Ta", 0.5207, 0.4246, 0.8092], ["Ta", 0.3126, 0.416, 0.7634], ["Ge", 0.6834, 0.1957, 0.6204], ["Ge", 0.3006, 0.6936, 0.6697], ["Ge", 0.6503, 0.7228, 0.7715], ["Ge", 0.2789, 0.238, 0.6893], ["O", 0.5867, 0.0779, 0.7991], ["Ge", 0.3166, 0.6918, 0.7351], ["O", 0.337, 0.5672, 0.6543], ["Ge", 0.5718, 0.8679, 0.6986], ["O", 0.6093, 0.2378, 0.7377], ["O", 0.4562, 0.4467, 0.9659], ["O", 0.8344, 0.9074, 0.9221], ["O", 0.1157, 0.3655, 0.8767], ["O", 0.3165, 0.927, 0.9165], ["O", 0.1438, 0.0827, 0.7026], ["O", 0.7329, 0.9651, 0.8246], ["O", 0.9403, 0.8779, 0.8358], ["Ge", 0.0411, 0.6883, 0.6332], ["N", 0.2111, 0.0644, 0.8598], ["Ge", 0.8741, 0.3821, 0.6669], ["O", 0.3876, 0.6097, 0.8778], ["O", 0.2633, 0.3849, 0.6959], ["O", 0.1598, 0.4394, 0.7754], ["Ge", 0.7331, 0.746, 0.9405], ["O", 0.3019, 0.3426, 0.8009], ["O", 0.3019, 0.078, 0.7448], ["Ge", 0.1291, 0.4209, 0.6932], ["O", 0.0281, 0.0858, 0.6393], ["O", 0.6639, 0.3221, 0.9616], ["Ge", 0.4535, 0.47, 0.9315], ["O", 0.8012, 0.6642, 0.9599], ["O", 0.0503, 0.4325, 0.6617], ["N", 0.1029, 0.0257, 0.786], ["O", 0.1724, 0.5981, 0.9138], ["O", 0.1947, 0.2496, 0.7464], ["O", 0.4991, 0.3521, 0.9176], ["Ge", 0.8731, 0.5474, 0.7855], ["Ge", 0.848, 0.6828, 0.7314], ["O", 0.8376, 0.1494, 0.9611], ["Ge", 0.5342, 0.2452, 0.938], ["O", 0.3125, 0.2521, 0.6542], ["O", 0.7298, 0.23, 0.6552], ["O", 0.2827, 0.415, 0.9217], ["Ge", 0.7848, 0.3618, 0.7327], ["Ge", 0.8205, 0.9232, 0.849], ["O", 0.3163, 0.6382, 0.9634], ["O", 0.9999, 0.714, 0.7967], ["O", 0.8843, 0.5264, 0.6447], ["N", 0.1916, 0.1566, 0.8439], ["Ge", 0.274, 0.7508, 0.8007], ["O", 0.8365, 0.6836, 0.6958], ["O", 0.4599, 0.8519, 0.6712], ["O", 0.6974, 0.7787, 0.8676], ["Ge", 0.2352, 0.1593, 0.8078], ["O", 0.7067, 0.8548, 0.9656], ["Ge", 0.4518, 0.2358, 0.7369], ["O", 0.4389, 0.7875, 0.8125], ["Ge", 0.5563, 0.7272, 0.8894], ["Ge", 0.5984, 0.9285, 0.8018], ["O", 0.1674, 0.5982, 0.8194], ["Ge", 0.867, 0.137, 0.7236], ["Ge", 0.7091, 0.6902, 0.6756], ["O", 0.2577, 0.8939, 0.8126], ["O", 0.6375, 0.5324, 0.6566], ["Ta", 0.4587, 0.9824, 0.8905], ["O", 0.4904, 0.9773, 0.9634], ["O", 0.7792, 0.8357, 0.6538], ["O", 0.5287, 0.473, 0.8426], ["O", 0.8312, 0.4159, 0.6986], ["O", 0.7943, 0.6452, 0.6078], ["O", 0.8703, 0.9114, 0.5985], ["O", 0.25, 0.1044, 0.6045], ["Ge", 0.2854, 0.9635, 0.8459], ["O", 0.9784, 0.2592, 0.6994], ["O", 0.8506, 0.2561, 0.7449], ["Ge", 0.8638, 0.0157, 0.9509], ["O", 0.6919, 0.6798, 0.7402], ["O", 0.2913, 0.6272, 0.6032], ["O", 0.7238, 0.0279, 0.7024], ["O", 0.9312, 0.0423, 0.7394], ["O", 0.3821, 0.5799, 0.7421], ["O", 0.3667, 0.1311, 0.9586], ["Ge", 0.0691, 0.4321, 0.8048], ["Ge", 0.168, 0.6346, 0.9489], ["N", 0.855, 0.536, 0.7481], ["N", 0.173, 0.7986, 0.9619], ["O", 0.5601, 0.1482, 0.9124], ["O", 0.0364, 0.2852, 0.8237], ["O", 0.49, 0.5268, 0.6075], ["O", 0.4626, 0.85, 0.7259], ["O", 0.7076, 0.4878, 0.7992], ["O", 0.0302, 0.8375, 0.6389], ["O", 0.6274, 0.8682, 0.7706], ["O", 0.8023, 0.7765, 0.7895], ["Ge", 0.9207, 0.9058, 0.632], ["O", 0.5894, 0.7188, 0.6934], ["Ge", 0.1977, 0.1876, 0.6273], ["Ge", 0.3415, 0.5241, 0.6206], ["Ge", 0.0732, 0.2259, 0.8544], ["O", 0.1928, 0.7331, 0.6505], ["O", 0.9177, 0.082, 0.8669], ["O", 0.016, 0.4989, 0.9629], ["Ta", 0.1083, 0.0385, 0.7417], ["Ge", 0.2372, 0.5008, 0.8973], ["O", 0.0151, 0.0321, 0.9649], ["Ge", 0.9729, 0.8594, 0.8015], ["N", 0.5813, 0.6464, 0.9198], ["O", 0.2072, 0.3411, 0.6098], ["O", 0.0024, 0.8382, 0.7398], ["O", 0.4861, 0.0726, 0.8534], ["O", 0.4396, 0.2787, 0.703]]}, "definitions": "The barrier for holes is the channel's valence edge less the insulator's, and that for electrons is the insulator's conduction edge less the channel's. By our own rule, the glass's valence edge passes over one filled level for every 20 anions, which in oxides usually puts it 0.2 to 0.7 eV under the highest, and with nitrogen can put it further. Its conduction edge passes over up to as many empty levels that are spread over fewer than ten atoms.", "notes_on_the_results": {"known_limit": "Against 12 measured cases on GaN and SiC, ten of this method's conduction edges were within about 0.8 eV, as often high as low. MgO's was about 3 eV too low, and that of an oxide of Al and Ti 1.5 eV too high. So a change in the barrier for electrons between insulators was no better than predicting none. "}, "run_times": ["r²SCAN and HSE06 on the channel's crystal (4 atoms): 11 s on 16 vCPUs (Intel Xeon).", "melt, quench and vibrations of the glass with PET-MAD, 6 runs (115 atoms): 1,172 to 1,412 s each on 4 vCPUs (Intel Xeon).", "r²SCAN relaxation of the glass in the DFT code, 6 runs (115 atoms): 197 to 1,191 s each on 16 vCPUs (AMD EPYC, Intel Xeon).", "levels of the glass in the DFT code, once with HSE06 and twice with dielectric-dependent PBE0, 6 runs (115 atoms): 576 to 759 s each on 16 vCPUs (Intel Xeon).", "melt and quench of the insulator on the channel with PET-MAD, 10 runs (295 atoms): 1,053 to 1,930 s each on 16 vCPUs (AMD EPYC, Intel Xeon).", "r²SCAN relaxation of the stack in the DFT code, 10 runs (385 atoms): 405 to 1,532 s each on 16 vCPUs (AMD EPYC, Intel Xeon)."]}